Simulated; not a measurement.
{"formula": "BaLa2ZnO5", "space_group": "I4/mcm", "property": "lattice thermal conductivity", "of": {"temperature_K": 300}, "method": {"name": "the phonons' Boltzmann equation with three-phonon, four-phonon and isotope scattering, and wave-like tunnelling between branches, on forces from r²SCAN", "program": "The DFT code, phono3py 4.13 and FourPhonon 1.3, with our own scripts for the force constants", "known_error": "In our test of r²SCAN near 300 K on 44 crystals that are bonded in three dimensions, it lay typically 13% above single crystals' measured values and 50% above polycrystals', and one in ten was off by a factor of 2."}, "notes": ["The conductivity is a mean over directions, for the perfect lattice as it is at 0 K, whether or not that survives to this temperature.", "The force constants were fitted to the forces in 66 randomly displaced supercells, with Born charges found by perturbation theory with r²SCAN.", "The strongest bonds set the cubic forces' share, which says little of a loosely held atom.", "The carriers' medians are weighted by the heat that each mode carries, and that of the free path needn't be the product of the other two. These medians follow whichever modes still carry the heat, so more scattering can raise them.", "Branches are counted from the lowest at each wavevector.", "The phonons' mesh has 490 wavevectors, and a listed mode's share of the heat is that of all its equivalent wavevectors together. The modes nearest Γ also stand for the longer waves that the mesh misses, so their shares, and those of the lowest frequencies, depend on the mesh.", "Tunnelling between branches is in the conductivity, and is left out of the shares of the heat and of the medians.", "The grains' walls are taken to scatter every phonon. The values by axis within one grain have the bulk crystal's tunnelling.", "Wavevectors q are in the reciprocal axes of the conventional cell.", "The remaining notes are on the crystal's structure and ground state.", "The gap in r²SCAN is typically 20 to 30% too narrow, by our tests."], "values": {"conductivity_W_per_m_K": 2.5, "conductivity_by_axis_W_per_m_K": {"a": 2.4, "b": 2.4, "c": 2.8}, "isotopically_pure_conductivity_W_per_m_K": 2.5, "conductivity_in_100_nm_grains_W_per_m_K": 2.1, "conductivity_by_axis_within_one_100_nm_grain_W_per_m_K": {"a": 2.0, "b": 2.0, "c": 2.2}, "frequency_below_which_heat_is_carried_in_100_nm_grains_cm-1": {"50%": 67, "90%": 256}, "percent_of_heat_by_the_lowest_three_branches_in_100_nm_grains": 52, "lattice_thermal_diffusivity_mm2_per_s": 1.1, "isochoric_heat_capacity_MJ_per_m3_K": 2.35, "heat_carriers": {"median_free_path_nm": 15, "median_speed_km_per_s": 2.4, "median_lifetime_ps": 6.3, "percent_of_heat_capacity_that_carries_half_the_heat": 0.88}, "frequency_below_which_heat_is_carried_cm-1": {"50%": 52, "90%": 223}, "percent_of_heat_by_frequency_cm-1": {"0 to 50": 46, "50 to 100": 23, "100 to 150": 12, "150 to 200": 7, "200 to 250": 3, "250 to 300": 2, "300 to 350": 2, "over 350": 4}, "percent_of_heat_by_branch": {"1": 20, "2": 22, "3": 19, "4": 1, "5": 1, "6": 1, "7 to 54": 34}, "modes_that_carry_the_most_heat": [{"branch": 3, "at": "q = (1/7, 0, 0)", "equivalent_wavevectors": 4, "frequency_cm-1": 36, "speed_km_per_s": 5.0, "lifetime_ps": 18, "percent_of_heat": 5.4}, {"branch": 3, "at": "q = (0, 0, 1/5)", "equivalent_wavevectors": 2, "frequency_cm-1": 32, "speed_km_per_s": 5.4, "lifetime_ps": 40, "percent_of_heat": 5.3}, {"branch": 2, "at": "q = (1/7, 0, 1/5)", "equivalent_wavevectors": 8, "frequency_cm-1": 27, "speed_km_per_s": 2.8, "lifetime_ps": 31, "percent_of_heat": 4.6}, {"branch": 3, "at": "q = (1/7, 0, 1/5)", "equivalent_wavevectors": 8, "frequency_cm-1": 47, "speed_km_per_s": 4.7, "lifetime_ps": 8.4, "percent_of_heat": 3.5}, {"branch": 1, "at": "q = (1/7, 0, 1/5)", "equivalent_wavevectors": 8, "frequency_cm-1": 26, "speed_km_per_s": 2.8, "lifetime_ps": 18, "percent_of_heat": 2.7}, {"branch": 1, "at": "q = (1/7, 0, 0)", "equivalent_wavevectors": 4, "frequency_cm-1": 20, "speed_km_per_s": 2.8, "lifetime_ps": 29, "percent_of_heat": 2.7}, {"branch": 1, "at": "q = (1/7, 1/7, 0)", "equivalent_wavevectors": 4, "frequency_cm-1": 27, "speed_km_per_s": 2.7, "lifetime_ps": 27, "percent_of_heat": 2.0}, {"branch": 2, "at": "q = (1/7, 0, 0)", "equivalent_wavevectors": 4, "frequency_cm-1": 20, "speed_km_per_s": 2.8, "lifetime_ps": 20, "percent_of_heat": 1.9}], "heat_capacity_weighted_anharmonic_linewidth_percent_of_frequency": 3.6, "cubic_forces_at_classical_thermal_displacements_percent_of_harmonic": 16, "four_phonon_percent_of_heat_carrying_phonons_scattering": 10, "tunnelling_percent_of_conductivity": 19}, "structure": {"cell": {"a": 6.905, "c": 11.588}, "sites": [["Ba", "4a", 0, 0, 0.25], ["La", "8h", 0.1747, 0.6747, 0], ["Zn", "4b", 0, 0.5, 0.25], ["O", "4c", 0, 0, 0], ["O", "16l", 0.1452, 0.6452, 0.3661]], "relaxed_in": "r²SCAN", "starting_structure": "a measured one from the Crystallography Open Database"}, "ground_state": {"method": "r²SCAN", "program": "dft", "energy_above_hull_meV_per_atom": 0, "magnetic_order": "none"}, "notes_on_the_results": {"notes": ["The conductivity would be 10% higher without four-phonon scattering, and unchanged in the relaxation-time approximation.", "Our own correction for the longest sound waves, which phono3py's mesh samples poorly, gives 11% of the conductivity.", "Tunnelling isn't calculated again for the mean values without four-phonon scattering, with one isotope of each element and in grains, but is held at 0.48 W/(m K).", "By the fitted force constants, the lowest optical mode at Γ is 66 cm⁻¹, with 73% of its kinetic energy on Ba and 27% on La; and the lowest mode of the waves that double the cell, at q = (1/2, 0, 1/2), is 62 cm⁻¹, with 55% of its kinetic energy on Ba and 34% on La.", "A separate calculation of its harmonic spectrum, by frozen waves, found no imaginary mode at its own wavevectors."]}, "run_times": {"this_property": ["Drawing of randomly displaced supercells: 2 s on 4 vCPUs (AMD EPYC).", "r²SCAN single point, 48 runs: from 8 s (90 atoms, 2 k-points) to 41 s (90 atoms, 9 k-points) on 16 vCPUs (AMD EPYC), summing to 14 min.", "r²SCAN single point, 22 runs: from 21 s to 32 s (both of those: 72 atoms, 2 k-points) on 4 vCPUs (AMD EPYC), summing to 9.0 min.", "r²SCAN DFPT permittivity and Born charges with their ground state (18 atoms, 32 k-points, further k-points of its own for the field's response): 14 s on 16 vCPUs (AMD EPYC).", "phono3py and FourPhonon, phonon Boltzmann transport with three-phonon scattering and randomly sampled four-phonon processes, after a fit of force constants to given forces (18 atoms, 490 three-phonon q-points): 3.9 min on 16 vCPUs (AMD EPYC).", "Together these used 5.3 vCPU-hours."]}}